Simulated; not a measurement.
{"formula": "Rb3CeY2S6", "space_group": "C2/m", "property": "effective masses", "method": {"name": "r²SCAN+rVV10 without spin–orbit coupling or phonons, as the bare bands' conductivity masses, averaged over each edge's carriers at 300 K", "program": "The DFT code and BoltzTraP2 26.3.1", "known_error": "We have no test on magnets or on bands as narrow as its holes', whose masses depend strongly on the functional, and whose real carriers often hop as small polarons."}, "notes": ["A carrier's mass is the harmonic mean over directions.", "The distance to the next band is the least at one k-point, among the states within 0.1 eV of the edge.", "A density-of-states mass is that of one band with both spins which would hold as many carriers.", "The moments are held in their order, which a real crystal may have lost at 300 K. Another order, even of nearly the same energy, can halve or double a heavy mass.", "Values are capped at 50 mₑ. A heavier mass is only rough, and the interpolation's noise can make it far too light.", "Coordinates of k are in the reciprocal axes of the conventional cell.", "The remaining notes are on the crystal's structure and ground state.", "r²SCAN leaves the 4f electron of trivalent Ce at the Fermi level, which can make an insulator a metal. A partly filled 4f shell has several states in r²SCAN, and a calculation can end in one that is up to 0.1 eV per atom above the lowest.", "Beside the open 4f shell of trivalent Ce, Eu or Yb, the gap in r²SCAN+rVV10 usually opens at the 4f levels, and was 4 to 8 times too narrow in our tests on five oxides.", "r²SCAN+rVV10 can choose the wrong magnetic order, or give one to a crystal that really has none."], "caution": "Some of these results are doubtful; see the notes after them.", "values": {"electron_mass_mₑ": 0.71, "electron_masses_by_direction_mₑ": {"along b": 0.69, "at 6° from the normal to the bc plane": 0.7, "at 6° from c": 0.75}, "electron_density_of_states_mass_mₑ": 1.0, "effective_density_of_conduction_states_at_300_K_per_cm3": 2.6e+19, "conduction_bottom_at": "zone-boundary point k = (0, 1, 0)", "distance_to_the_next_conduction_band_of_its_spin_eV": 0.16, "distance_to_the_conduction_bottom_of_the_other_spin_eV": 0.06, "hole_mass_mₑ": "over 50", "hole_masses_by_direction_mₑ": {"at 2° from [10−1]": "over 50", "along b": "over 50", "at 9° from [101]": "over 50"}, "hole_density_of_states_mass_mₑ": 20, "effective_density_of_valence_states_at_300_K_per_cm3": 2.3e+21, "valence_top_at": "Γ", "distance_to_the_next_valence_band_of_its_spin_eV": 2.0, "distance_to_the_valence_top_of_the_other_spin_eV": 1.97}, "structure": {"cell": {"a": 7.125, "b": 12.339, "c": 7.967, "beta": 107.36}, "sites": [["Rb", "2a", 0, 0, 0], ["Rb", "4g", 0, 0.3354, 0], ["Ce", "2d", 0, 0.5, 0.5], ["Y", "4h", 0, 0.1669, 0.5], ["S", "4i", 0.2222, 0, 0.6951], ["S", "8j", 0.2369, 0.3286, 0.6959]], "relaxed_in": "r²SCAN+rVV10", "starting_structure": "a calculated one from the Alexandria database"}, "ground_state": {"method": "r²SCAN+rVV10", "program": "dft", "energy_above_hull_meV_per_atom": 4, "magnetic_order": "ferromagnetic", "kind_of_order_is_decided_in_this_method": false}, "notes_on_the_results": {"notes": ["The valence band comes within 0.02 eV of its top at the zone-boundary point k = (0, 1, 0) too.", "Holes, whose edge lies at Γ: 790 mₑ at 2° from [10−1], 1000 along b and 1200 at 9° from [101], with a harmonic mean of 970. Their band comes within 0.02 eV of that edge at the zone-boundary point k = (0, 1, 0), where the gap counts as direct. Their density-of-states mass, that of one band with both spins which would hold as many carriers as all their valleys do, is 20.4 mₑ. At the edge's own wavevector, the next band of its spin lies 2.00 eV lower. Among the states within 0.1 eV of the edge, that vertical distance is no smaller. The other spin's edge lies about 1.97 eV lower.", "The gap of these bands, 0.76 eV, is well under HSE06's, 2.95, so their edges may be other states than the real ones, or have other shapes.", "The conduction band may be cerium's 4f, which r²SCAN misplaces.", "The remaining notes are on the crystal's structure and ground state.", "The magnetic order is undecided, since the lowest states are too close to rank with confidence. The spins lie 7.1 Å or more apart and hardly couple, so they would be paramagnetic at all but the lowest temperatures."]}, "run_times": {"this_property": ["r²SCAN+rVV10 single point with band energies, 6 runs (12 atoms, 162 k-points, spin-polarised): from 22 s (bands at 53 k-points) to 66 s (bands at 267 k-points) on 16 vCPUs, summing to 3.8 min.", "BoltzTraP2, band interpolation and Boltzmann transport (12 atoms, 10 bands, 564 irreducible k-points): 22 s on 4 vCPUs (Intel Xeon).", "Together these used 62 vCPU-minutes."]}}